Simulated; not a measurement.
{"formula": "Mg4Ag3", "space_group": "I4/mmm", "property": "surface energy and work function", "of": {"face": "(1 0 3)", "termination": "Ag, with Mg at 0.39 Å, Mg at 0.92 Å, Ag at 1.29 Å and Mg at 1.66 Å beneath it as cut"}, "method": {"name": "r²SCAN on a slab", "program": "dft", "known_error": "In our r²SCAN tests, work functions were 0.2 eV too low on average and up to 0.7 (37 faces of 16 crystals), and five elements' mean surface energies within 21% of measurement; compounds' are untested."}, "notes": ["The surface stress is rough: in our test on one face of a metal, it went from 0.8 to 1.9 N/m with the mesh and the thickness.", "The cut breaks 28.3 Mg–Ag (2.83 to 2.88 Å), 16.5 Mg–Mg (3.11 to 3.34 Å) and 7.1 Ag–Ag (3.34 Å) bonds per nm², for the two new faces together.", "The slab is bare and stoichiometric. A learned potential (PET-OMat) chose its cut and starting positions, from which r²SCAN relaxed it. A reconstruction may have been missed, and no other thickness was tried."], "values": {"surface_energy_J_per_m2": 1.06, "work_function_eV": 3.87, "tensile_surface_stress_averaged_over_directions_N_per_m": 1.2, "outer_atoms_move_out_from_slab_middle_A": {"Ag": -0.22}}, "structure": {"cell": {"a": 3.342, "c": 23.336}, "sites": [["Mg", "4e", 0, 0, 0.2935], ["Mg", "4e", 0, 0, 0.4307], ["Ag", "2a", 0, 0, 0], ["Ag", "4e", 0, 0, 0.1399]], "relaxed_in": "r²SCAN", "starting_structure": "a calculated one from the Alexandria database", "slab": {"atoms": 28, "thickness_A": 12.3, "surface_cell": {"a": 3.34, "b": 12.81, "gamma": 97.5}}}, "ground_state": {"method": "r²SCAN", "program": "dft", "energy_above_hull_meV_per_atom": 2, "magnetic_order": "none"}, "notes_on_the_results": {"notes": ["Another cut of this face gives 1.08 J/m²."]}, "run_times": {"this_property": ["The learned potential PET-OMat, first guess at the structure, which DFT may not use (7 atoms): 7 s on 4 vCPUs (Intel Xeon).", "The learned potential PET-OMat, screening and relaxations of candidate slabs, 3 runs (at most 112 atoms): from 39 s (1 face) to 2.4 min (14 faces) on 16 vCPUs (Intel Xeon), summing to 3.7 min.", "r²SCAN relaxation in a fixed cell (7 atoms, 121 k-points, cell with vacuum, 4 steps): 12 s on 4 vCPUs (Intel Xeon).", "r²SCAN relaxation in a fixed cell, 5 runs (cell with vacuum, 4 steps): from 28 s (28 atoms, 33 k-points) to 1.8 min (28 atoms, 44 k-points) on 16 vCPUs, summing to 4.7 min.", "r²SCAN single point, 4 runs (7 atoms): from 24 s (289 k-points, cell with vacuum) to 2.0 min (1,870 k-points) on 4 vCPUs (Intel Xeon), summing to 5.0 min.", "r²SCAN single point, 7 runs: from 19 s (14 atoms, 1,020 k-points) to 2.1 min (28 atoms, 85 k-points, cell with vacuum) on 16 vCPUs, summing to 5.8 min.", "Together these used 4.1 vCPU-hours.", "These runs were for 6 cuts of its faces together."]}}